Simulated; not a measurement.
{"material": "amorphous SiO₂/largely crystalline HfO₂ with an oxide layer of 50% Ag and 50% V", "family": "dipole layers between amorphous silica and largely crystalline hafnia", "design": {"dopant": "Ag", "codopant": "V", "share": 50}, "added_cations_1e14_per_cm2": {"Ag": 3.63, "V": 3.63}, "method": "Learned potentials made this structure. NEP89 quenched the two films, and PET-MAD relaxed them, and then, with every mass set to 25 u, melted the middle of the stack at 5000 K, held it at 3200 K for 4.5 ps, cooled it to 1400 K in 9 ps and then to 100 K, and relaxed it. r²SCAN at 500 eV (PAW, Γ point, dipole correction) then relaxed it for up to 12 steps, towards 0.12 eV/Å. Atoms tagged 0 stayed where the potentials put them, and those tagged 2 moved as one body. The undoped stacks' and crystalline oxides' values were calculated beforehand in the DFT code, with the same PAW files. A threshold shift is the vacuum step of a blank, which is the same stack with a layer of HfO₂, less this stack's.", "check_against_measurements": "This method missed its check: for six elements, differences between mean shifts were 0.32 V off, where 0.25 was allowed and predicting no change gives 0.44. That supports a large change's direction, and not its size. The other quantities are unchecked. No measured shift was compared for Ag. No measured shift was compared for V.", "limits": "There is no silicon channel, gate metal or fixed charge, and the layer was put at the interface by hand. The potentials have no explicit long-range electrostatics. PET-MAD's energies favour large dipoles more than r²SCAN's do, so it probably exaggerates differences between layers. The slab's free faces can set its gap. The melt's height is fixed by an assumed volume for each oxide, which the added thickness mostly repeats.", "note": "This is one small glass. Its step scatters from glass to glass by 0.6 to 1.2 V, depending on the layer, so only the mean of many is a prediction. A state's shares are as the DFT code divides it among the atoms, and another division would give other shares.", "zero_of_the_shifts": "The blank only adds HfO₂ to HfO₂, which should shift nothing, yet its vacuum step lies 0.26 ± 0.05 V from that of the stack with no layer, for an unknown cause. So the zero of these shifts is unsure by about that much, and those from the blank were mostly more negative than the measured ones.", "threshold_shift_of_all_cells_V": {"mean": -0.588, "standard_error": 0.077, "cells": 123, "mean_from_the_stack_with_no_layer": -0.32}, "r2SCAN": {"vacuum_step_hafnia_less_silica_eV": -0.121, "slab_gap_eV": 1.555, "highest_filled_state_shares": {"O": 0.39, "Si": 0.0, "Hf": 0.01, "V": 0.03, "Ag": 0.57}, "lowest_empty_state_shares": {"O": 0.22, "Si": 0.0, "Hf": 0.03, "V": 0.75, "Ag": 0.0}, "threshold_shift_V": -0.646, "largest_force_left_eV_per_angstrom": 0.056, "dopants": {"Ag": {"effective_coordination_number": 3.09, "oxygen_bond_angstrom": 2.251, "share_of_its_oxygens_on_Si": 0.54, "share_of_its_oxygens_on_Hf": 0.23}, "V": {"effective_coordination_number": 4.04, "oxygen_bond_angstrom": 1.726, "share_of_its_oxygens_on_Si": 0.12, "share_of_its_oxygens_on_Hf": 0.71}}, "Si_O_Si_bridges": 46, "oxygens_on_one_Si": 4, "O_O_bonds": 0}, "structure_from_the_learned_potentials": {"cell_angstrom": [10.5, 10.5, 29.0], "elements": "O Si Si O O Si Si O O Si O O O O O O Si Si O O O O O Si O O O O O Si O O Si Si Si O O O O O Si O Si O O Si O Si O O O O O O Si Si Si O Si O Si O O O O O Si Si Si O O O O O Hf O O O O O Hf O Hf O Hf O O O O Hf O O O O O Hf O Hf Hf O Hf O O Hf Hf O O O O Hf O O Hf O O Hf Hf O Hf Hf O Hf Hf O O O Hf O O O O Hf O Hf O O Hf Hf O O O O O O O V O Ag V Ag Ag O O O O O O V O O V Ag O O", "tags": "10001001011011011111001100001111101001110010110010011001110010110010011122221221212122121122222112222121121211221221121211111121211221122211111111111111111111111111", "positions_angstrom": [[1.979, 2.79, 10.791], [0.858, 0.258, 6.43], [0.683, 7.931, 6.082], [0.767, 7.976, 7.713], [6.884, 3.531, 12.205], [5.648, 7.048, 6.337], [1.409, 3.101, 6.495], [3.825, 5.917, 12.614], [6.904, 7.275, 5.285], [3.17, 1.668, 11.221], [0.232, 9.721, 11.882], [8.52, 2.298, 7.958], [2.672, 0.243, 11.792], [6.404, 0.99, 12.545], [2.857, 6.079, 7.802], [5.45, 9.46, 11.37], [2.412, 6.413, 12.184], [6.663, 0.149, 11.196], [8.128, 9.996, 11.336], [1.932, 8.942, 10.007], [10.346, 3.455, 6.237], [1.143, 9.414, 5.548], [4.301, 2.397, 12.123], [9.495, 9.288, 10.932], [4.306, 6.373, 5.681], [8.108, 4.556, 6.736], [7.948, 8.412, 7.369], [8.141, 2.042, 5.485], [9.299, 7.682, 10.953], [7.692, 2.569, 9.364], [8.577, 5.355, 11.47], [2.175, 6.15, 10.504], [5.603, 8.133, 10.39], [8.178, 8.204, 5.749], [5.794, 2.457, 12.771], [1.36, 10.481, 7.953], [1.685, 6.778, 5.554], [3.671, 1.678, 9.615], [6.41, 9.108, 9.333], [2.228, 8.048, 12.409], [8.206, 0.493, 6.038], [6.148, 6.028, 7.485], [8.447, 3.82, 11.928], [6.993, 0.261, 7.133], [1.141, 5.538, 12.79], [1.799, 9.37, 11.591], [1.627, 2.932, 8.082], [8.802, 3.104, 6.561], [9.944, 9.594, 9.406], [5.395, 8.51, 7.066], [6.852, 3.969, 8.987], [8.79, 2.936, 10.564], [4.43, 7.183, 9.744], [9.749, 0.4, 6.552], [2.838, 5.842, 6.208], [2.738, 3.004, 9.304], [8.192, 6.598, 10.553], [6.703, 7.09, 10.944], [6.639, 9.308, 7.802], [1.596, 1.596, 5.862], [0.074, 4.891, 13.869], [2.412, 4.269, 5.922], [5.216, 1.453, 16.538], [6.806, 1.31, 9.962], [9.667, 7.594, 5.559], [8.064, 9.692, 5.044], [3.34, 5.981, 9.359], [0.899, 9.18, 8.804], [7.376, 5.182, 8.054], [8.321, 6.117, 8.996], [9.599, 3.763, 13.074], [3.652, 4.357, 9.362], [4.424, 6.488, 22.145], [4.094, 8.238, 23.956], [2.946, 9.988, 23.53], [6.903, 4.738, 23.91], [8.307, 1.176, 20.148], [9.347, 8.241, 23.953], [6.946, 9.992, 21.95], [5.749, 2.91, 14.312], [0.282, 1.238, 22.424], [3.077, 1.312, 20.037], [5.538, 4.738, 22.432], [9.285, 6.395, 18.976], [2.948, 2.988, 23.528], [1.651, 4.744, 23.906], [0.551, 3.109, 18.12], [6.952, 6.482, 21.948], [8.337, 4.472, 20.128], [7.179, 9.985, 19.802], [4.422, 2.988, 22.137], [4.42, 9.991, 22.146], [9.673, 6.492, 22.14], [1.649, 1.238, 23.896], [9.346, 4.744, 23.956], [1.9, 10.021, 19.851], [0.548, 9.975, 18.414], [8.202, 6.489, 23.533], [5.537, 1.241, 22.435], [9.344, 1.234, 23.952], [8.2, 2.99, 23.538], [5.528, 3.023, 18.586], [1.696, 2.992, 21.944], [1.977, 3.019, 19.624], [4.969, 4.998, 18.421], [6.952, 2.989, 21.952], [5.762, 1.15, 20.264], [9.672, 2.992, 22.148], [0.556, 1.34, 20.194], [9.727, 1.149, 18.59], [9.666, 9.989, 22.135], [6.905, 8.238, 23.902], [9.572, 4.48, 18.513], [1.696, 9.986, 21.943], [1.701, 6.488, 21.944], [7.096, 2.865, 19.866], [7.471, 6.377, 19.929], [4.091, 1.243, 23.956], [4.497, 1.173, 18.527], [2.948, 6.488, 23.531], [3.085, 4.843, 19.359], [1.394, 2.581, 16.087], [1.817, 6.496, 19.767], [8.706, 0.631, 14.407], [0.564, 8.236, 20.316], [8.414, 2.764, 18.216], [0.287, 4.743, 22.429], [9.672, 6.154, 14.338], [1.653, 8.24, 23.9], [0.637, 4.744, 20.161], [1.105, 7.042, 18.052], [8.2, 9.988, 23.532], [6.902, 1.243, 23.911], [9.769, 8.312, 18.516], [4.253, 7.13, 18.043], [4.093, 4.734, 23.951], [0.286, 8.242, 22.425], [5.534, 8.24, 22.432], [0.774, 4.213, 15.154], [8.283, 8.313, 20.011], [5.811, 4.834, 20.338], [9.002, 7.756, 16.664], [8.519, 10.064, 18.196], [3.11, 8.207, 20.116], [0.357, 9.368, 14.862], [4.67, 2.856, 15.696], [10.38, 1.231, 16.578], [7.462, 1.311, 16.081], [10.268, 0.421, 14.932], [5.377, 6.153, 13.951], [1.24, 7.995, 16.15], [0.964, 1.538, 14.371], [3.176, 2.581, 15.044], [8.91, 4.982, 16.67], [4.695, 4.38, 16.464], [5.691, 9.868, 18.391], [6.618, 6.045, 18.209], [4.454, 8.502, 18.946], [5.724, 8.178, 20.23], [2.877, 2.371, 17.73], [8.574, 6.379, 15.735], [0.371, 4.574, 10.517], [3.322, 9.874, 18.35], [7.033, 6.433, 15.157]]}, "structure_after_r2SCAN": {"cell_angstrom": [10.5, 10.5, 29.0], "elements": "O Si Si O O Si Si O O Si O O O O O O Si Si O O O O O Si O O O O O Si O O Si Si Si O O O O O Si O Si O O Si O Si O O O O O O Si Si Si O Si O Si O O O O O Si Si Si O O O O O Hf O O O O O Hf O Hf O Hf O O O O Hf O O O O O Hf O Hf Hf O Hf O O Hf Hf O O O O Hf O O Hf O O Hf Hf O Hf Hf O Hf Hf O O O Hf O O O O Hf O Hf O O Hf Hf O O O O O O O V O Ag V Ag Ag O O O O O O V O O V Ag O O", "tags": "10001001011011011111001100001111101001110010110010011001110010110010011122221221212122121122222112222121121211221221121211111121211221122211111111111111111111111111", "positions_angstrom": [[1.908, 2.744, 10.785], [0.858, 0.258, 6.43], [0.683, 7.931, 6.082], [0.767, 7.976, 7.713], [6.758, 3.508, 12.309], [5.648, 7.048, 6.337], [1.409, 3.101, 6.495], [3.653, 5.779, 12.438], [6.904, 7.275, 5.285], [3.093, 1.62, 11.213], [0.167, 9.684, 11.875], [8.52, 2.298, 7.958], [2.601, 0.207, 11.813], [6.353, 0.972, 12.505], [2.857, 6.079, 7.802], [5.38, 9.463, 11.328], [2.244, 6.358, 12.116], [6.608, 0.14, 11.156], [8.079, 9.999, 11.275], [1.915, 8.946, 10.015], [10.346, 3.455, 6.237], [1.143, 9.414, 5.548], [4.223, 2.353, 12.088], [9.441, 9.26, 10.913], [4.306, 6.373, 5.681], [8.108, 4.556, 6.736], [7.948, 8.412, 7.369], [8.141, 2.042, 5.485], [9.225, 7.659, 10.965], [7.646, 2.548, 9.35], [8.428, 5.315, 11.467], [2.009, 6.152, 10.43], [5.534, 8.128, 10.37], [8.178, 8.204, 5.749], [5.677, 2.394, 12.814], [1.36, 10.481, 7.953], [1.685, 6.778, 5.554], [3.612, 1.646, 9.612], [6.386, 9.082, 9.321], [2.138, 7.988, 12.392], [8.206, 0.493, 6.038], [6.148, 6.028, 7.485], [8.304, 3.79, 11.949], [6.993, 0.261, 7.133], [0.978, 5.506, 12.745], [1.732, 9.334, 11.605], [1.627, 2.932, 8.082], [8.802, 3.104, 6.561], [9.93, 9.559, 9.395], [5.395, 8.51, 7.066], [6.852, 3.969, 8.987], [8.676, 2.896, 10.599], [4.34, 7.187, 9.756], [9.749, 0.4, 6.552], [2.838, 5.842, 6.208], [2.701, 2.99, 9.325], [8.12, 6.578, 10.561], [6.624, 7.073, 10.904], [6.639, 9.308, 7.802], [1.596, 1.596, 5.862], [-0.071, 4.845, 13.848], [2.412, 4.269, 5.922], [4.713, 1.116, 16.472], [6.739, 1.288, 9.902], [9.667, 7.594, 5.559], [8.064, 9.692, 5.044], [3.258, 5.976, 9.38], [0.899, 9.18, 8.804], [7.376, 5.182, 8.054], [8.307, 6.115, 9.0], [9.483, 3.713, 13.048], [3.59, 4.354, 9.405], [3.797, 6.245, 22.07], [3.467, 7.994, 23.881], [2.318, 9.745, 23.455], [6.276, 4.495, 23.834], [7.712, 0.923, 20.063], [8.72, 7.998, 23.878], [6.318, 9.748, 21.875], [5.465, 2.693, 14.367], [-0.345, 0.995, 22.348], [2.483, 1.075, 19.96], [4.911, 4.494, 22.356], [8.598, 6.176, 18.857], [2.321, 2.744, 23.452], [1.024, 4.5, 23.831], [0.062, 2.964, 17.999], [6.324, 6.239, 21.873], [7.736, 4.27, 20.075], [6.569, 9.748, 19.736], [3.794, 2.745, 22.062], [3.793, 9.748, 22.07], [9.046, 6.248, 22.065], [1.022, 0.995, 23.821], [8.719, 4.5, 23.881], [1.309, 9.791, 19.788], [-0.049, 9.717, 18.37], [7.574, 6.245, 23.458], [4.909, 0.997, 22.359], [8.717, 0.991, 23.876], [7.573, 2.746, 23.463], [4.991, 2.756, 18.505], [1.069, 2.749, 21.868], [1.39, 2.78, 19.56], [4.365, 4.71, 18.338], [6.325, 2.745, 21.876], [5.163, 0.889, 20.182], [9.045, 2.749, 22.072], [-0.048, 1.128, 20.094], [9.141, 0.918, 18.495], [9.039, 9.745, 22.06], [6.278, 7.995, 23.826], [9.045, 4.281, 18.476], [1.069, 9.742, 21.868], [1.073, 6.244, 21.868], [6.547, 2.636, 19.796], [6.826, 6.131, 19.846], [3.464, 0.999, 23.88], [3.926, 0.917, 18.453], [2.321, 6.244, 23.456], [2.496, 4.578, 19.306], [0.951, 2.398, 16.028], [1.275, 6.248, 19.726], [8.3, 0.005, 14.484], [-0.04, 7.978, 20.25], [7.92, 2.578, 18.193], [-0.34, 4.499, 22.354], [9.493, 6.084, 14.296], [1.026, 7.997, 23.825], [0.033, 4.512, 20.104], [0.482, 6.725, 18.037], [7.572, 9.744, 23.457], [6.275, 0.999, 23.836], [9.178, 8.066, 18.5], [3.589, 6.864, 17.994], [3.466, 4.491, 23.875], [-0.341, 7.998, 22.35], [4.907, 7.996, 22.356], [0.626, 4.137, 15.107], [7.662, 8.083, 19.958], [5.193, 4.585, 20.254], [8.588, 7.621, 16.553], [7.911, 9.834, 18.099], [2.508, 7.985, 20.069], [0.27, 9.232, 14.861], [4.232, 2.539, 15.627], [9.962, 0.994, 16.55], [6.713, -0.064, 16.012], [9.898, 0.146, 14.933], [5.143, 5.965, 13.823], [0.85, 7.739, 16.182], [0.371, 1.437, 14.302], [2.755, 2.222, 14.943], [8.583, 4.811, 16.556], [4.125, 4.064, 16.386], [5.11, 9.577, 18.279], [5.96, 5.815, 18.12], [3.845, 8.243, 18.876], [5.097, 7.934, 20.153], [2.352, 2.106, 17.643], [8.294, 6.212, 15.629], [0.266, 4.45, 10.564], [2.735, 9.627, 18.294], [6.784, 6.231, 14.989]]}, "run_times": ["melt and quench of 2 cells with the learned potential PET-MAD, 64 runs (164 atoms): 2,254 to 5,257 s each on 4 vCPUs (AMD EPYC, Intel Xeon).", "r²SCAN relaxation, 126 runs (164 atoms): 85 to 1,202 s each on 16 vCPUs (AMD EPYC, Intel Xeon).", "HSE06 single point, 4 runs (164 atoms): 884 to 1,703 s each on 16 vCPUs (Intel Xeon)."]}